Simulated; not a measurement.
{"formula": "Cd2O(OH)2", "space_group": "P-3m1", "property": "effective masses", "method": {"name": "r²SCAN+rVV10 without spin–orbit coupling or phonons, as the bare bands' conductivity masses, averaged over each edge's carriers at 300 K", "program": "The DFT code and BoltzTraP2 26.3.1"}, "notes": ["A carrier's mass is the harmonic mean over directions.", "The distance to the next band is the least at one k-point, among the states within 0.1 eV of the edge.", "The remaining notes are on the crystal's structure and ground state.", "The gap of an oxide of Zn, Cd, In or tetravalent Sn in r²SCAN+rVV10 is often half the real one."], "caution": "Some of these results are doubtful; see the notes after them.", "values": {"electron_mass_mₑ": 0.27, "electron_masses_by_direction_mₑ": {"in the ab plane": 0.23, "along c": 0.38}, "electron_density_of_states_mass_mₑ": 0.27, "effective_density_of_conduction_states_at_300_K_per_cm3": 3.5e+18, "conduction_bottom_at": "Γ", "distance_to_the_next_conduction_band_eV": 3.31, "hole_mass_mₑ": 2.3, "hole_masses_by_direction_mₑ": {"in the ab plane": 1.6, "along c": 9.6}, "hole_density_of_states_mass_mₑ": 7.8, "effective_density_of_valence_states_at_300_K_per_cm3": 5.5e+20, "valence_top_at": "Γ", "distance_to_the_next_valence_band_eV": 0.0}, "structure": {"cell": {"a": 3.405, "c": 7.59}, "sites": [["Cd", "2d", "1/3", "2/3", 0.1738], ["O", "1a", 0, 0, 0], ["O", "2d", "1/3", "2/3", 0.6737], ["H", "2d", "1/3", "2/3", 0.5467]], "relaxed_in": "r²SCAN+rVV10", "starting_structure": "a calculated one, made by putting other elements into a structure from the Materials Project or the Crystallography Open Database and relaxing it with the learned potential PET-OMat"}, "ground_state": {"method": "r²SCAN+rVV10", "program": "dft", "energy_above_hull_meV_per_atom": 30, "magnetic_order": "none"}, "notes_on_the_results": {"notes": ["Two bands meet at the valence top, to within 5 meV.", "The gap of these bands, 1.25 eV, is well under HSE06's with spin–orbit coupling, 2.21, so a light band's mass is probably too light."], "on_the_method": {"known_error": "These bands' gap is far from HSE06's, which our tests don't cover, and a light band's mass can then be off by a factor of two or more."}}, "run_times": {"this_property": ["r²SCAN+rVV10 single point with band energies, 3 runs (7 atoms, 144 k-points): from 9 s (bands at 100 k-points) to 13 s (bands at 271 k-points) on 4 vCPUs (Intel Xeon), summing to 33 s.", "r²SCAN+rVV10 single point with band energies, 2 runs (7 atoms, 144 k-points, bands at 320 k-points): 6 to 7 s each on 16 vCPUs (Intel Xeon).", "BoltzTraP2, band interpolation and Boltzmann transport (7 atoms, 3 bands, 596 irreducible k-points): 18 s on 4 vCPUs (AMD EPYC).", "Together these used 6.9 vCPU-minutes."]}}